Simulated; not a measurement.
{"material": "TaNi₃ on 4H-SiC(000-1)", "family": "contacts to silicon carbide", "design": {"semiconductor": "4H-SiC", "face": "(000-1)", "contact": "TaNi3"}, "name": "TaNi₃ on 4H-SiC(000-1)", "semiconductor": "4H-SiC", "semiconductor_face": "(000-1)", "contact": "TaNi3", "contact_structure": "relaxed from COD 1522612", "contact_space_group": "I4/mmm", "spin": "none, so any magnetic order is left out", "terminating_element": null, "segregated_element": null, "method": "Periodic cells of alternating semiconductor and contact, each with two interfaces and its own orientation of the contact, which takes the strain. The learned potential PET-MAD chose each cell's endings and arrangement. Our DFT code then relaxed all but the semiconductor's middle in r²SCAN (PAW, 480 eV). A barrier joins r²SCAN's Fermi level to the bulk's HSE06 band edges through the electrostatic potential in that middle, with spin–orbit coupling in the valence edge. It is the named face's, and the interface energy is the mean of that face's and the opposite one's. The interface energy is against the bulk semiconductor and the strained contact, whose strain energy is the learned potential's, at the chemical potentials given, which are in the middle of any range that is left free, and against the pure element for any added atoms. That with no reservoir has each cell at the potentials that favour it least, of those that the two crystals allow. A relaxation has settled once its forces are under 0.12 eV/Å and the next step promises under 0.03 eV, or once they are under 0.35 eV/Å and two steps have gained under 0.03 eV.", "check_against_measurements": {"summary": "This method failed its comparison with measurements on such contacts. Against 8 published barriers of cleanly laid or reacted contacts on bare 6H-SiC, it was 0.39 eV off (root mean square), and 0.18 eV too high on average. Seven more, on oxygen-covered 3C-SiC, were 0.71 eV too low. Over all 15, the difference between two contacts was 0.51 eV off, which is worse than the 0.41 eV of predicting none, and had the right sign in only 12 of 23 pairs that differ by 0.2 eV or more. Most compounds, and interface energies, are unchecked. The calculated gaps are 0.11 to 0.14 eV under the measured ones in Hara's thesis (Kyoto University). So these values are this method's, and aren't known to be a real contact's.", "properties": {}}, "notes": ["on this polar face the barrier is rough, as the potential's slope in the semiconductor's middle is followed in a straight line to the face", "every interface is clean and at 0 K; the search lets the outer 3 to 4 Å of each crystal mix, which for a reactive metal can take up most or all of the contact, as that may be only 11 Å thick", "the search is short and can miss the lowest arrangement, and the barriers have no image lowering or band bending", "the k-mesh is shifted to leave out the zone's centre, so states at a band's very edge aren't sampled; a negative barrier means that the Fermi level lies in the band, and its size is rough", "VASP supplied the band edges' small steps from the k-mesh to the true extrema, and the spin–orbit shift", "the search could add or remove outer atoms, so the element that meets the contact needn't be the one that usually ends this face"], "caution": "Some of these results are doubtful; see the notes after them.", "electron_barrier_eV": 1.28, "hole_barrier_eV": 1.86, "hse06_band_gap_eV": 3.14, "interface_energy_J_per_m2": 1.48, "interface_energy_with_no_reservoir_J_per_m2": 2.11, "values_are": "means over the cells", "cells_without_a_result": 0, "barrier_standard_error_eV": 0.21, "barrier_standard_error_is": "from these cells' scatter", "chemical_potentials_against_the_elements_eV": {"Si": -0.36, "C": -0.36, "Ta": -0.68, "Ni": -0.23}, "cells": [{"contact_face": "(001)", "contact_strains_percent": [4.7, 0.7], "area_angstrom2": 41.0, "formula": "C40Ni42Si45Ta12", "electron_barrier_eV": 0.94, "hole_barrier_eV": 2.19, "interface_energy_J_per_m2": 1.4, "rough_electron_barrier_at_the_opposite_face_eV": 1.34, "k_mesh": [6, 4, 1], "largest_force_eV_per_angstrom": 0.053, "relaxation_settled": true, "thickest_mixed_layer_angstrom": 0.0, "contact_atoms": 54, "contact_atoms_over_3.6_angstrom_from_the_semiconductors": 37, "structure_from_the_learned_potential": {"lattice_angstrom": [[4.614, 2.664, 0.0], [-6.152, 5.327, 0.0], [-1.756, 2.532, 37.818]], "species": ["Ta", "Ta", "Ta", "Ni", "Ni", "Ni", "Ni", "Ni", "Ni", "Ni", "Ni", "Ni", "Si", "Si", "Si", "Si", "Si", "C", "C", "C", "C", "C", "Si", "Si", "Si", "Si", "Si", "C", "C", "C", "C", "C", "Si", "Si", "Si", "Si", "Si", "C", "C", "C", "C", "C", "Si", "Si", "Si", "Si", "Si", "C", "C", "C", "C", "C", "Si", "Si", "Si", "Si", "Si", "C", "C", "C", "C", "C", "Si", "Si", "Si", "Si", "Si", "C", "C", "C", "C", "C", "Si", "Si", "Si", "Si", "Si", "C", "C", "C", "C", "C", "Si", "Si", "Si", "Si", "Si", "C", "C", "C", "C", "C", "Si", "Si", "Si", "Si", "Si", "Ni", "Ni", "Ni", "Ni", "Ni", "Ni", "Ni", "Ni", "Ni", "Ta", "Ta", "Ta", "Ni", "Ni", "Ni", "Ni", "Ni", "Ni", "Ni", "Ni", "Ni", "Ta", "Ta", "Ta", "Ni", "Ni", "Ni", "Ni", "Ni", "Ni", "Ni", "Ni", "Ni", "Ta", "Ta", "Ta", "Ni", "Ni", "Ni", "Ni", "Ni", "Ni"], "cartesian_positions_angstrom": [[2.33, 1.934, -14.054], [-0.238, 6.378, -14.055], [-1.406, 2.741, -14.036], [-2.6, 5.01, -14.012], [-0.038, 0.573, -14.013], [1.014, 4.139, -13.998], [-0.767, 4.594, -12.419], [0.522, 2.366, -12.42], [-2.078, 6.709, -12.279], [-4.458, 5.498, -12.282], [2.893, 3.628, -12.093], [-3.1, 3.356, -12.093], [-1.49, 2.694, -10.436], [-3.054, 5.331, -10.423], [0.013, 0.022, -10.422], [-0.005, 5.318, -10.38], [1.525, 2.668, -10.38], [-3.055, 3.554, -9.791], [3.086, 3.573, -9.791], [-4.6, 6.217, -9.767], [-1.532, 6.23, -9.769], [0.011, 3.56, -9.721], [3.077, 3.56, -7.881], [-3.07, 3.551, -7.881], [-4.61, 6.21, -7.868], [-1.542, 6.224, -7.869], [0.001, 3.554, -7.844], [3.072, 1.784, -7.259], [-4.609, 4.435, -7.26], [1.544, 4.444, -7.255], [-1.544, 4.445, -7.253], [0.0, 1.771, -7.252], [-0.0, 1.775, -5.352], [-4.612, 4.44, -5.356], [-3.076, 7.108, -5.356], [1.541, 4.443, -5.354], [-1.54, 4.443, -5.352], [1.538, 0.889, -4.726], [-3.076, 3.553, -4.723], [-1.538, 6.218, -4.726], [3.076, 3.553, -4.723], [0.0, 3.554, -4.727], [1.538, 0.888, -2.832], [-3.076, 3.552, -2.832], [-1.538, 6.215, -2.832], [3.076, 3.552, -2.832], [0.0, 3.552, -2.832], [-3.076, 5.327, -2.209], [-1.538, 2.664, -2.209], [0.0, 5.327, -2.209], [0.0, 0.0, -2.209], [1.538, 2.664, -2.209], [-3.076, 5.327, -0.315], [-1.538, 2.664, -0.315], [0.0, 5.327, -0.315], [0.0, 0.0, -0.315], [1.538, 2.664, -0.315], [1.538, 0.888, 0.315], [-3.076, 3.552, 0.315], [-1.538, 6.215, 0.315], [3.076, 3.552, 0.315], [0.0, 3.552, 0.315], [1.538, 0.888, 2.203], [-3.076, 3.552, 2.203], [-1.538, 6.215, 2.203], [3.076, 3.552, 2.203], [0.0, 3.552, 2.203], [0.0, 1.776, 2.826], [-4.614, 4.44, 2.826], [-3.076, 7.103, 2.826], [1.538, 4.44, 2.826], [-1.538, 4.44, 2.826], [0.002, 1.773, 4.706], [-4.62, 4.435, 4.716], [-3.069, 7.1, 4.728], [1.536, 4.442, 4.706], [-1.537, 4.447, 4.728], [1.537, 0.879, 5.341], [-3.083, 3.554, 5.341], [-1.53, 6.219, 5.414], [3.073, 3.56, 5.34], [0.006, 3.544, 5.34], [-4.617, 6.198, 7.213], [-3.091, 3.554, 7.213], [3.058, 3.573, 7.212], [0.011, 3.522, 7.213], [-1.524, 6.22, 7.343], [1.567, 2.619, 7.837], [-1.56, 2.707, 7.837], [-3.089, 5.318, 7.876], [-0.03, 0.068, 7.9], [0.047, 5.263, 7.899], [-1.72, 3.018, 9.708], [1.754, 2.327, 9.709], [-0.304, 0.58, 9.748], [0.352, 4.766, 9.75], [-3.088, 5.319, 9.772], [2.319, 4.004, 11.048], [0.012, 2.663, 11.049], [-2.559, 7.058, 11.16], [-1.317, 4.904, 11.162], [-3.577, 3.601, 11.183], [-4.82, 5.75, 11.185], [0.523, 4.44, 12.903], [-0.505, 0.894, 12.904], [-3.066, 5.331, 12.965], [-0.764, 6.659, 13.033], [1.802, 2.233, 13.036], [-1.776, 3.103, 13.036], [2.32, 3.999, 14.773], [-4.863, 5.78, 14.778], [-1.268, 4.878, 14.781], [0.014, 2.668, 14.772], [-2.558, 7.112, 14.781], [-3.574, 3.548, 14.778], [-1.782, 3.109, 16.586], [1.804, 2.225, 16.587], [-0.761, 6.661, 16.58], [-3.071, 5.327, 16.586], [0.527, 4.443, 16.594], [-0.5, 0.893, 16.594], [-3.58, 3.553, 18.389], [0.015, 2.667, 18.389], [-2.554, 7.103, 18.382], [-1.273, 4.885, 18.382], [2.322, 4.0, 18.389], [-4.86, 5.771, 18.389], [-3.07, 5.327, 20.182], [0.524, 4.445, 20.185], [-0.499, 0.889, 20.185], [1.816, 2.225, 20.186], [-0.78, 6.649, 20.186], [-1.774, 3.118, 20.187], [-4.862, 5.768, 21.97], [-1.285, 4.886, 22.014], [2.333, 3.996, 21.981], [-2.558, 7.09, 22.013], [-3.581, 3.553, 21.97], [0.019, 2.679, 21.981]]}, "structure_relaxed_in_r2scan": {"lattice_angstrom": [[4.614, 2.664, 0.0], [-6.152, 5.327, 0.0], [-1.793, 2.509, 37.859]], "species": ["Ta", "Ta", "Ta", "Ni", "Ni", "Ni", "Ni", "Ni", "Ni", "Ni", "Ni", "Ni", "Si", "Si", "Si", "Si", "Si", "C", "C", "C", "C", "C", "Si", "Si", "Si", "Si", "Si", "C", "C", "C", "C", "C", "Si", "Si", "Si", "Si", "Si", "C", "C", "C", "C", "C", "Si", "Si", "Si", "Si", "Si", "C", "C", "C", "C", "C", "Si", "Si", "Si", "Si", "Si", "C", "C", "C", "C", "C", "Si", "Si", "Si", "Si", "Si", "C", "C", "C", "C", "C", "Si", "Si", "Si", "Si", "Si", "C", "C", "C", "C", "C", "Si", "Si", "Si", "Si", "Si", "C", "C", "C", "C", "C", "Si", "Si", "Si", "Si", "Si", "Ni", "Ni", "Ni", "Ni", "Ni", "Ni", "Ni", "Ni", "Ni", "Ta", "Ta", "Ta", "Ni", "Ni", "Ni", "Ni", "Ni", "Ni", "Ni", "Ni", "Ni", "Ta", "Ta", "Ta", "Ni", "Ni", "Ni", "Ni", "Ni", "Ni", "Ni", "Ni", "Ni", "Ta", "Ta", "Ta", "Ni", "Ni", "Ni", "Ni", "Ni", "Ni"], "cartesian_positions_angstrom": [[2.357, 1.966, -14.087], [-0.197, 6.396, -14.085], [-1.347, 2.779, -14.047], [-2.565, 5.038, -14.054], [0.004, 0.597, -14.056], [1.062, 4.17, -14.048], [-0.72, 4.642, -12.461], [0.58, 2.393, -12.461], [-2.056, 6.753, -12.329], [-4.412, 5.508, -12.325], [2.921, 3.655, -12.108], [-3.067, 3.376, -12.101], [-1.49, 2.69, -10.441], [-3.073, 5.343, -10.42], [0.014, -0.01, -10.42], [-0.031, 5.307, -10.398], [1.506, 2.646, -10.4], [-3.07, 3.553, -9.8], [3.081, 3.554, -9.8], [-4.616, 6.209, -9.735], [-1.543, 6.214, -9.731], [0.009, 3.556, -9.712], [3.072, 3.552, -7.89], [-3.077, 3.547, -7.89], [-4.62, 6.204, -7.857], [-1.55, 6.214, -7.855], [-0.005, 3.548, -7.85], [3.065, 1.78, -7.247], [-4.615, 4.428, -7.246], [1.54, 4.44, -7.255], [-1.549, 4.435, -7.242], [-0.009, 1.767, -7.242], [-0.006, 1.771, -5.351], [-4.614, 4.434, -5.352], [-3.081, 7.105, -5.352], [1.539, 4.44, -5.355], [-1.545, 4.437, -5.35], [1.535, 0.884, -4.721], [-3.079, 3.549, -4.717], [-1.542, 6.214, -4.721], [3.072, 3.55, -4.717], [-0.001, 3.551, -4.723], [1.538, 0.888, -2.832], [-3.076, 3.552, -2.832], [-1.538, 6.215, -2.832], [3.076, 3.552, -2.832], [0.0, 3.552, -2.832], [-3.076, 5.327, -2.209], [-1.538, 2.664, -2.209], [0.0, 5.327, -2.209], [0.0, 0.0, -2.209], [1.538, 2.664, -2.209], [-3.076, 5.327, -0.315], [-1.538, 2.664, -0.315], [0.0, 5.327, -0.315], [0.0, 0.0, -0.315], [1.538, 2.664, -0.315], [1.538, 0.888, 0.315], [-3.076, 3.552, 0.315], [-1.538, 6.215, 0.315], [3.076, 3.552, 0.315], [0.0, 3.552, 0.315], [1.538, 0.888, 2.203], [-3.076, 3.552, 2.203], [-1.538, 6.215, 2.203], [3.076, 3.552, 2.203], [0.0, 3.552, 2.203], [0.0, 1.776, 2.826], [-4.614, 4.44, 2.826], [-3.076, 7.103, 2.826], [1.538, 4.44, 2.826], [-1.538, 4.44, 2.826], [0.0, 1.772, 4.707], [-4.621, 4.435, 4.715], [-3.071, 7.1, 4.732], [1.535, 4.442, 4.707], [-1.538, 4.445, 4.732], [1.534, 0.877, 5.335], [-3.087, 3.553, 5.335], [-1.528, 6.22, 5.41], [3.07, 3.561, 5.34], [0.007, 3.541, 5.34], [-4.62, 6.202, 7.21], [-3.089, 3.552, 7.21], [3.058, 3.573, 7.217], [0.011, 3.524, 7.217], [-1.528, 6.22, 7.347], [1.569, 2.617, 7.833], [-1.562, 2.712, 7.834], [-3.096, 5.315, 7.861], [-0.031, 0.074, 7.907], [0.05, 5.262, 7.907], [-1.722, 3.021, 9.706], [1.763, 2.325, 9.706], [-0.303, 0.581, 9.758], [0.359, 4.775, 9.758], [-3.092, 5.318, 9.742], [2.336, 4.001, 11.037], [0.021, 2.684, 11.034], [-2.563, 7.045, 11.156], [-1.33, 4.909, 11.149], [-3.562, 3.616, 11.178], [-4.8, 5.758, 11.172], [0.53, 4.449, 12.914], [-0.495, 0.894, 12.913], [-3.059, 5.335, 12.982], [-0.759, 6.662, 13.026], [1.8, 2.25, 13.03], [-1.76, 3.097, 13.028], [2.326, 4.004, 14.769], [-4.864, 5.782, 14.766], [-1.26, 4.884, 14.77], [0.017, 2.671, 14.772], [-2.551, 7.118, 14.77], [-3.572, 3.548, 14.766], [-1.779, 3.114, 16.596], [1.81, 2.227, 16.593], [-0.754, 6.664, 16.582], [-3.065, 5.331, 16.588], [0.53, 4.446, 16.603], [-0.495, 0.896, 16.604], [-3.578, 3.558, 18.392], [0.02, 2.671, 18.392], [-2.549, 7.106, 18.384], [-1.27, 4.89, 18.387], [2.325, 4.004, 18.393], [-4.856, 5.773, 18.394], [-3.064, 5.331, 20.2], [0.53, 4.448, 20.201], [-0.495, 0.894, 20.203], [1.819, 2.227, 20.192], [-0.772, 6.656, 20.195], [-1.774, 3.12, 20.192], [-4.856, 5.776, 21.98], [-1.286, 4.89, 22.016], [2.341, 4.0, 21.991], [-2.557, 7.093, 22.022], [-3.575, 3.558, 21.981], [0.024, 2.685, 21.992]]}}, {"contact_face": "(112)", "contact_strains_percent": [4.7, 2.6], "area_angstrom2": 49.2, "formula": "C54Ni43Si61Ta12", "electron_barrier_eV": 1.65, "hole_barrier_eV": 1.49, "interface_energy_J_per_m2": 1.39, "rough_electron_barrier_at_the_opposite_face_eV": 1.36, "k_mesh": [6, 4, 1], "largest_force_eV_per_angstrom": 0.079, "relaxation_settled": true, "thickest_mixed_layer_angstrom": 1.8, "contact_atoms": 55, "contact_atoms_over_3.6_angstrom_from_the_semiconductors": 30, "structure_from_the_learned_potential": {"lattice_angstrom": [[4.614, 2.664, 0.0], [-4.614, 7.991, 0.0], [-0.628, 3.676, 38.618]], "species": ["Ta", "Ni", "Ta", "Ni", "Ni", "Ni", "Ni", "Ni", "Si", "Ni", "Ni", "Ta", "Ta", "Ni", "Ni", "Ni", "Si", "Si", "Si", "Si", "Si", "Si", "C", "C", "C", "C", "C", "C", "Si", "Si", "Si", "Si", "Si", "Si", "C", "C", "C", "C", "C", "C", "Si", "Si", "Si", "Si", "Si", "Si", "C", "C", "C", "C", "C", "C", "Si", "Si", "Si", "Si", "Si", "Si", "C", "C", "C", "C", "C", "C", "Si", "Si", "Si", "Si", "Si", "Si", "C", "C", "C", "C", "C", "C", "Si", "Si", "Si", "Si", "Si", "Si", "C", "C", "C", "C", "C", "C", "Si", "Si", "Si", "Si", "Si", "Si", "C", "C", "C", "C", "C", "C", "Si", "Si", "Si", "Si", "Si", "Si", "C", "C", "C", "C", "C", "C", "Si", "Si", "Si", "Si", "Si", "Si", "C", "C", "C", "C", "C", "C", "Si", "Si", "Ni", "Si", "Si", "Si", "Ni", "Ni", "Ni", "Ni", "Ni", "Ni", "Ni", "Si", "Ni", "Ta", "Ni", "Ni", "Ta", "Ni", "Ni", "Ni", "Ni", "Ni", "Ni", "Ni", "Ni", "Ni", "Ta", "Ta", "Ni", "Ni", "Ni", "Ni", "Ni", "Ni", "Ta", "Ta", "Ni", "Ni", "Ni", "Ni", "Ni", "Ni", "Ta", "Ta"], "cartesian_positions_angstrom": [[-0.393, 9.567, -14.679], [-0.523, 4.215, -14.674], [1.829, 5.497, -14.63], [-2.812, 5.518, -14.688], [-2.737, 8.215, -14.643], [-0.472, 1.588, -14.652], [-0.486, 6.912, -14.654], [1.818, 2.878, -14.612], [2.376, 1.598, -12.724], [0.1, 5.568, -12.691], [0.295, 0.349, -12.649], [-2.123, 6.763, -12.624], [0.11, 3.072, -12.567], [-2.236, 4.237, -12.553], [2.593, 4.204, -12.526], [-0.103, 8.487, -12.312], [-0.011, 5.353, -10.483], [3.0, 5.305, -10.448], [-4.553, 8.024, -10.43], [1.518, 7.961, -10.432], [1.603, 2.64, -10.357], [-1.522, 8.053, -10.329], [-0.01, 3.539, -9.877], [-1.557, 6.232, -9.812], [1.511, 6.206, -9.75], [0.024, 8.908, -9.747], [3.105, 3.55, -9.746], [-3.054, 8.897, -9.684], [-0.001, 3.544, -7.92], [-1.546, 6.225, -7.891], [1.527, 6.212, -7.877], [3.086, 3.551, -7.86], [0.008, 8.887, -7.856], [-3.068, 8.886, -7.825], [-1.535, 4.439, -7.287], [1.529, 4.432, -7.272], [-0.006, 7.104, -7.259], [-0.001, 1.788, -7.248], [-3.071, 7.103, -7.236], [-1.526, 9.773, -7.23], [-1.534, 9.771, -5.342], [-0.002, 1.786, -5.35], [-0.002, 7.103, -5.358], [-3.073, 7.102, -5.344], [1.533, 4.439, -5.364], [-1.535, 4.441, -5.37], [0.001, 8.877, -4.718], [1.536, 0.891, -4.721], [1.54, 6.217, -4.733], [-1.536, 6.212, -4.723], [3.073, 3.558, -4.723], [-0.002, 3.558, -4.724], [0.0, 8.879, -2.832], [1.538, 0.888, -2.832], [1.538, 6.215, -2.832], [-1.538, 6.215, -2.832], [3.076, 3.552, -2.832], [0.0, 3.552, -2.832], [-3.076, 5.327, -2.209], [-1.538, 7.991, -2.209], [-1.538, 2.664, -2.209], [0.0, 5.327, -2.209], [0.0, 0.0, -2.209], [1.538, 2.664, -2.209], [-3.076, 5.327, -0.315], [-1.538, 7.991, -0.315], [-1.538, 2.664, -0.315], [0.0, 5.327, -0.315], [0.0, 0.0, -0.315], [1.538, 2.664, -0.315], [0.0, 8.879, 0.315], [1.538, 0.888, 0.315], [1.538, 6.215, 0.315], [-1.538, 6.215, 0.315], [3.076, 3.552, 0.315], [0.0, 3.552, 0.315], [0.0, 8.879, 2.203], [1.538, 0.888, 2.203], [1.538, 6.215, 2.203], [-1.538, 6.215, 2.203], [3.076, 3.552, 2.203], [0.0, 3.552, 2.203], [-1.538, 9.767, 2.826], [0.0, 1.776, 2.826], [0.0, 7.103, 2.826], [-3.076, 7.103, 2.826], [1.538, 4.44, 2.826], [-1.538, 4.44, 2.826], [-1.537, 9.765, 4.721], [0.002, 1.778, 4.72], [-0.003, 7.101, 4.724], [-3.076, 7.1, 4.723], [1.538, 4.44, 4.721], [-1.539, 4.44, 4.723], [0.001, 8.874, 5.356], [1.537, 0.884, 5.348], [1.536, 6.216, 5.356], [-1.538, 6.211, 5.365], [3.079, 3.553, 5.346], [-0.002, 3.557, 5.354], [3.078, 3.544, 7.23], [-3.084, 8.869, 7.235], [-0.005, 8.872, 7.246], [0.004, 3.559, 7.242], [1.538, 6.217, 7.244], [-1.536, 6.216, 7.258], [1.538, 2.66, 7.828], [-1.544, 7.99, 7.867], [-0.008, 10.64, 7.864], [-1.538, 2.664, 7.859], [-3.075, 5.322, 7.891], [0.01, 5.337, 7.902], [1.54, 2.616, 9.709], [-1.532, 2.662, 9.741], [-1.583, 8.011, 9.767], [-4.598, 7.981, 9.775], [-3.073, 5.321, 9.789], [0.027, 5.346, 9.814], [0.022, 3.544, 10.328], [3.054, 3.538, 10.329], [1.512, 0.89, 10.364], [-1.541, 6.232, 10.396], [-0.019, 8.846, 10.407], [1.592, 6.226, 10.479], [0.231, 3.292, 12.151], [3.096, 3.577, 12.191], [0.918, 0.99, 12.264], [-1.566, 6.381, 12.26], [-0.154, 8.657, 12.284], [1.863, 6.315, 12.41], [-1.004, 4.614, 13.535], [1.482, 4.412, 13.62], [-1.851, 8.055, 13.738], [0.157, 6.662, 13.738], [-0.714, 10.218, 13.732], [-3.155, 6.007, 13.752], [-0.688, 2.182, 13.82], [1.666, 2.079, 14.12], [-1.724, 6.402, 15.721], [-2.028, 3.662, 15.634], [2.807, 3.702, 15.734], [0.364, 5.072, 15.723], [-3.897, 7.833, 15.732], [0.485, 7.823, 15.847], [-1.694, 9.192, 15.862], [0.425, 2.464, 15.938], [1.217, 6.457, 17.802], [3.624, 2.506, 17.814], [-3.35, 6.456, 17.784], [-1.096, 2.494, 17.797], [-1.095, 5.089, 17.769], [1.284, 1.164, 17.852], [1.277, 3.858, 17.813], [-1.088, 7.781, 17.824], [-0.314, 3.832, 19.856], [-2.623, 7.828, 19.872], [-0.308, 6.485, 19.851], [2.02, 2.521, 19.858], [2.008, 5.192, 19.873], [-0.283, 9.164, 19.856], [-0.301, 1.178, 19.866], [-2.603, 5.167, 19.858], [2.752, 3.9, 21.915], [0.432, 7.858, 21.914], [-1.878, 3.884, 21.937], [-4.165, 7.858, 21.92], [0.464, 2.558, 21.899], [-1.868, 6.546, 21.91], [-1.855, 9.235, 21.896], [0.425, 5.215, 21.902]]}, "structure_relaxed_in_r2scan": {"lattice_angstrom": [[4.614, 2.664, 0.0], [-4.614, 7.991, 0.0], [-0.556, 3.587, 38.602]], "species": ["Ta", "Ni", "Ta", "Ni", "Ni", "Ni", "Ni", "Ni", "Si", "Ni", "Ni", "Ta", "Ta", "Ni", "Ni", "Ni", "Si", "Si", "Si", "Si", "Si", "Si", "C", "C", "C", "C", "C", "C", "Si", "Si", "Si", "Si", "Si", "Si", "C", "C", "C", "C", "C", "C", "Si", "Si", "Si", "Si", "Si", "Si", "C", "C", "C", "C", "C", "C", "Si", "Si", "Si", "Si", "Si", "Si", "C", "C", "C", "C", "C", "C", "Si", "Si", "Si", "Si", "Si", "Si", "C", "C", "C", "C", "C", "C", "Si", "Si", "Si", "Si", "Si", "Si", "C", "C", "C", "C", "C", "C", "Si", "Si", "Si", "Si", "Si", "Si", "C", "C", "C", "C", "C", "C", "Si", "Si", "Si", "Si", "Si", "Si", "C", "C", "C", "C", "C", "C", "Si", "Si", "Si", "Si", "Si", "Si", "C", "C", "C", "C", "C", "C", "Si", "Si", "Ni", "Si", "Si", "Si", "Ni", "Ni", "Ni", "Ni", "Ni", "Ni", "Ni", "Si", "Ni", "Ta", "Ni", "Ni", "Ta", "Ni", "Ni", "Ni", "Ni", "Ni", "Ni", "Ni", "Ni", "Ni", "Ta", "Ta", "Ni", "Ni", "Ni", "Ni", "Ni", "Ni", "Ta", "Ta", "Ni", "Ni", "Ni", "Ni", "Ni", "Ni", "Ta", "Ta"], "cartesian_positions_angstrom": [[-0.483, 9.701, -14.699], [-0.621, 4.325, -14.67], [1.726, 5.628, -14.65], [-2.914, 5.639, -14.721], [-2.818, 8.37, -14.676], [-0.563, 1.724, -14.648], [-0.593, 7.034, -14.661], [1.742, 3.008, -14.614], [2.274, 1.723, -12.749], [0.03, 5.713, -12.687], [0.228, 0.476, -12.654], [-2.285, 6.89, -12.686], [0.049, 3.213, -12.531], [-2.286, 4.418, -12.62], [2.495, 4.359, -12.581], [-0.253, 8.587, -12.364], [0.008, 5.333, -10.475], [3.013, 5.238, -10.46], [-4.527, 7.985, -10.438], [1.572, 7.922, -10.453], [1.632, 2.61, -10.362], [-1.475, 7.993, -10.334], [0.008, 3.495, -9.9], [-1.525, 6.187, -9.762], [1.543, 6.167, -9.751], [0.066, 8.866, -9.749], [3.132, 3.497, -9.732], [-3.017, 8.857, -9.7], [0.009, 3.515, -7.924], [-1.531, 6.198, -7.87], [1.543, 6.187, -7.882], [3.101, 3.517, -7.859], [0.028, 8.859, -7.859], [-3.048, 8.857, -7.835], [-1.52, 4.41, -7.277], [1.543, 4.405, -7.274], [0.012, 7.08, -7.248], [0.016, 1.761, -7.252], [-3.058, 7.081, -7.227], [-1.51, 9.743, -7.225], [-1.524, 9.756, -5.341], [0.007, 1.771, -5.352], [0.007, 7.09, -5.353], [-3.067, 7.09, -5.341], [1.54, 4.423, -5.365], [-1.526, 4.424, -5.365], [0.009, 8.866, -4.715], [1.544, 0.88, -4.72], [1.547, 6.203, -4.732], [-1.53, 6.201, -4.723], [3.081, 3.546, -4.725], [0.006, 3.543, -4.724], [0.0, 8.879, -2.832], [1.538, 0.888, -2.832], [1.538, 6.215, -2.832], [-1.538, 6.215, -2.832], [3.076, 3.552, -2.832], [0.0, 3.552, -2.832], [-3.076, 5.327, -2.209], [-1.538, 7.991, -2.209], [-1.538, 2.664, -2.209], [0.0, 5.327, -2.209], [0.0, 0.0, -2.209], [1.538, 2.664, -2.209], [-3.076, 5.327, -0.315], [-1.538, 7.991, -0.315], [-1.538, 2.664, -0.315], [0.0, 5.327, -0.315], [0.0, 0.0, -0.315], [1.538, 2.664, -0.315], [0.0, 8.879, 0.315], [1.538, 0.888, 0.315], [1.538, 6.215, 0.315], [-1.538, 6.215, 0.315], [3.076, 3.552, 0.315], [0.0, 3.552, 0.315], [0.0, 8.879, 2.203], [1.538, 0.888, 2.203], [1.538, 6.215, 2.203], [-1.538, 6.215, 2.203], [3.076, 3.552, 2.203], [0.0, 3.552, 2.203], [-1.538, 9.767, 2.826], [0.0, 1.776, 2.826], [0.0, 7.103, 2.826], [-3.076, 7.103, 2.826], [1.538, 4.44, 2.826], [-1.538, 4.44, 2.826], [-1.537, 9.762, 4.721], [0.001, 1.776, 4.72], [-0.002, 7.099, 4.724], [-3.076, 7.097, 4.723], [1.538, 4.439, 4.722], [-1.54, 4.438, 4.723], [0.001, 8.871, 5.354], [1.536, 0.881, 5.346], [1.536, 6.214, 5.358], [-1.538, 6.209, 5.364], [3.079, 3.55, 5.344], [-0.002, 3.555, 5.354], [3.077, 3.54, 7.23], [-3.084, 8.865, 7.233], [-0.004, 8.868, 7.245], [0.003, 3.556, 7.244], [1.538, 6.213, 7.248], [-1.534, 6.212, 7.26], [1.537, 2.656, 7.825], [-1.544, 7.986, 7.864], [-0.01, 10.635, 7.862], [-1.538, 2.659, 7.859], [-3.075, 5.319, 7.889], [0.011, 5.333, 7.903], [1.533, 2.613, 9.704], [-1.53, 2.655, 9.744], [-1.584, 8.005, 9.762], [-4.603, 7.978, 9.774], [-3.074, 5.316, 9.79], [0.028, 5.338, 9.821], [0.022, 3.536, 10.335], [3.05, 3.529, 10.333], [1.506, 0.886, 10.357], [-1.54, 6.23, 10.397], [-0.022, 8.841, 10.407], [1.596, 6.22, 10.483], [0.264, 3.251, 12.146], [3.094, 3.56, 12.184], [0.964, 0.99, 12.286], [-1.576, 6.388, 12.247], [-0.131, 8.673, 12.272], [1.866, 6.311, 12.407], [-0.987, 4.61, 13.51], [1.478, 4.429, 13.612], [-1.83, 8.068, 13.735], [0.151, 6.666, 13.712], [-0.702, 10.214, 13.73], [-3.132, 6.008, 13.749], [-0.69, 2.166, 13.804], [1.679, 2.096, 14.129], [-1.7, 6.44, 15.725], [-1.999, 3.708, 15.64], [2.784, 3.712, 15.735], [0.389, 5.09, 15.715], [-3.9, 7.857, 15.729], [0.458, 7.824, 15.826], [-1.678, 9.188, 15.852], [0.421, 2.501, 15.916], [1.208, 6.459, 17.788], [3.64, 2.514, 17.805], [-3.357, 6.467, 17.766], [-1.111, 2.493, 17.778], [-1.098, 5.086, 17.761], [1.29, 1.18, 17.84], [1.257, 3.862, 17.804], [-1.079, 7.802, 17.827], [-0.331, 3.847, 19.844], [-2.629, 7.843, 19.859], [-0.315, 6.494, 19.843], [2.023, 2.542, 19.851], [1.997, 5.21, 19.858], [-0.288, 9.18, 19.849], [-0.298, 1.204, 19.844], [-2.621, 5.183, 19.833], [2.753, 3.931, 21.89], [0.414, 7.877, 21.904], [-1.897, 3.918, 21.913], [-4.19, 7.887, 21.892], [0.454, 2.594, 21.883], [-1.882, 6.567, 21.888], [-1.864, 9.247, 21.878], [0.408, 5.237, 21.884]]}}, {"contact_face": "(110)", "contact_strains_percent": [4.7, -3.2], "area_angstrom2": 57.4, "formula": "C56Ni50Si65Ta15", "electron_barrier_eV": 1.25, "hole_barrier_eV": 1.89, "interface_energy_J_per_m2": 1.65, "rough_electron_barrier_at_the_opposite_face_eV": 1.45, "k_mesh": [6, 4, 1], "largest_force_eV_per_angstrom": 0.05, "relaxation_settled": true, "thickest_mixed_layer_angstrom": 0.5, "contact_atoms": 65, "contact_atoms_over_3.6_angstrom_from_the_semiconductors": 39, "structure_from_the_learned_potential": {"lattice_angstrom": [[4.614, 2.664, 0.0], [-7.689, 7.991, 0.0], [-2.491, 3.495, 36.165]], "species": ["Ni", "Ni", "Ni", "Ni", "Ni", "Ni", "Ta", "Ta", "Ta", "Ni", "Ni", "Ni", "Si", "Si", "Ni", "Ni", "Ni", "Ni", "Si", "Si", "Si", "Si", "Si", "Si", "Si", "C", "C", "C", "C", "C", "C", "C", "Si", "Si", "Si", "Si", "Si", "Si", "Si", "C", "C", "C", "C", "C", "C", "C", "Si", "Si", "Si", "Si", "Si", "Si", "Si", "C", "C", "C", "C", "C", "C", "C", "Si", "Si", "Si", "Si", "Si", "Si", "Si", "C", "C", "C", "C", "C", "C", "C", "Si", "Si", "Si", "Si", "Si", "Si", "Si", "C", "C", "C", "C", "C", "C", "C", "Si", "Si", "Si", "Si", "Si", "Si", "Si", "C", "C", "C", "C", "C", "C", "C", "Si", "Si", "Si", "Si", "Si", "Si", "Si", "C", "C", "C", "C", "C", "C", "C", "Si", "Si", "Si", "Si", "Si", "Si", "Si", "C", "C", "C", "C", "C", "C", "C", "Si", "Si", "Si", "Si", "Si", "Si", "Si", "Ni", "Ni", "Ni", "Ni", "Ni", "Ni", "Ni", "Ni", "Ni", "Ta", "Ta", "Ni", "Ta", "Ni", "Ni", "Ni", "Ni", "Ni", "Ni", "Ta", "Ta", "Ta", "Ni", "Ni", "Ni", "Ni", "Ni", "Ni", "Ni", "Ni", "Ni", "Ta", "Ta", "Ta", "Ni", "Ni", "Ni", "Ni", "Ni", "Ni", "Ni", "Ni", "Ni", "Ta", "Ta", "Ta", "Ni", "Ni", "Ni"], "cartesian_positions_angstrom": [[3.427, 2.655, -14.812], [-2.391, 7.595, -14.797], [-0.632, 4.474, -14.773], [1.186, 1.365, -14.782], [-2.847, 3.124, -14.753], [-4.727, 6.281, -14.717], [-0.126, 6.769, -13.582], [-0.861, 2.085, -13.512], [-4.549, 8.47, -13.492], [-6.879, 7.195, -13.411], [1.33, 3.57, -13.296], [-2.638, 5.557, -13.125], [-2.266, 7.748, -12.532], [-0.676, 4.48, -12.494], [3.314, 2.625, -12.249], [-2.645, 3.247, -12.203], [1.098, 1.271, -12.158], [-4.806, 6.284, -12.071], [-3.053, 5.332, -10.551], [-4.61, 8.059, -10.489], [1.558, 2.686, -10.404], [-1.484, 2.64, -10.386], [-3.078, 10.657, -10.37], [-0.012, 5.316, -10.357], [-1.56, 7.988, -10.299], [-4.594, 6.234, -9.837], [-3.07, 3.562, -9.828], [1.545, 0.894, -9.762], [-1.551, 6.201, -9.76], [3.083, 3.558, -9.721], [-3.084, 8.893, -9.729], [0.025, 3.551, -9.728], [-4.605, 6.227, -7.91], [-3.07, 3.558, -7.898], [-6.15, 8.883, -7.868], [-1.546, 6.208, -7.872], [-3.084, 8.885, -7.854], [0.009, 3.551, -7.848], [3.076, 3.555, -7.842], [0.001, 7.111, -7.285], [-6.144, 7.102, -7.265], [-3.08, 7.102, -7.257], [-1.541, 4.437, -7.255], [1.538, 4.455, -7.248], [0.004, 1.774, -7.239], [-4.619, 9.77, -7.236], [0.003, 1.776, -5.345], [-6.147, 7.102, -5.358], [-4.616, 9.768, -5.344], [0.001, 7.108, -5.367], [-3.078, 7.103, -5.355], [1.538, 4.449, -5.349], [-1.54, 4.44, -5.354], [1.538, 0.885, -4.719], [-4.613, 6.214, -4.726], [-3.074, 8.88, -4.726], [-3.079, 3.558, -4.724], [-1.536, 6.218, -4.731], [3.074, 3.555, -4.72], [0.0, 3.555, -4.723], [1.538, 0.888, -2.832], [-4.614, 6.215, -2.832], [-3.076, 8.879, -2.832], [-3.076, 3.552, -2.832], [-1.538, 6.215, -2.832], [3.076, 3.552, -2.832], [0.0, 3.552, -2.832], [-4.614, 7.991, -2.209], [-3.076, 5.327, -2.209], [-1.538, 7.991, -2.209], [-1.538, 2.664, -2.209], [0.0, 5.327, -2.209], [0.0, 0.0, -2.209], [1.538, 2.664, -2.209], [-4.614, 7.991, -0.315], [-3.076, 5.327, -0.315], [-1.538, 7.991, -0.315], [-1.538, 2.664, -0.315], [0.0, 5.327, -0.315], [0.0, 0.0, -0.315], [1.538, 2.664, -0.315], [1.538, 0.888, 0.315], [-4.614, 6.215, 0.315], [-3.076, 8.879, 0.315], [-3.076, 3.552, 0.315], [-1.538, 6.215, 0.315], [3.076, 3.552, 0.315], [0.0, 3.552, 0.315], [1.538, 0.888, 2.203], [-4.614, 6.215, 2.203], [-3.076, 8.879, 2.203], [-3.076, 3.552, 2.203], [-1.538, 6.215, 2.203], [3.076, 3.552, 2.203], [0.0, 3.552, 2.203], [0.0, 1.776, 2.826], [-6.152, 7.103, 2.826], [-4.614, 9.767, 2.826], [0.0, 7.103, 2.826], [-3.076, 7.103, 2.826], [1.538, 4.44, 2.826], [-1.538, 4.44, 2.826], [-0.006, 1.783, 4.724], [-6.148, 7.099, 4.699], [-4.617, 9.781, 4.717], [0.01, 7.093, 4.717], [-3.077, 7.107, 4.699], [1.538, 4.439, 4.752], [-1.534, 4.43, 4.724], [1.53, 0.882, 5.321], [-4.605, 6.205, 5.327], [-3.08, 8.891, 5.326], [-3.064, 3.555, 5.399], [-1.546, 6.21, 5.321], [3.086, 3.559, 5.399], [-0.005, 3.548, 5.399], [-6.157, 8.853, 7.183], [-1.561, 6.221, 7.183], [-3.08, 8.886, 7.197], [-4.607, 6.204, 7.198], [-3.063, 3.56, 7.314], [3.092, 3.555, 7.314], [-0.008, 3.544, 7.319], [-1.554, 8.007, 7.762], [-4.606, 7.966, 7.762], [-0.023, 5.356, 7.847], [1.554, 2.626, 7.848], [-7.661, 7.962, 7.928], [-3.085, 5.362, 7.929], [-1.541, 2.66, 8.018], [-4.734, 8.11, 9.613], [-1.495, 7.823, 9.614], [-0.322, 5.843, 9.645], [1.827, 2.123, 9.646], [-7.453, 7.914, 9.877], [-3.019, 5.564, 9.879], [-1.588, 2.631, 10.011], [0.836, 4.03, 10.216], [-5.534, 6.668, 11.1], [-3.142, 7.841, 11.103], [-1.324, 4.672, 11.221], [0.31, 1.838, 11.221], [1.164, 6.229, 11.217], [2.905, 3.217, 11.218], [-5.173, 8.877, 12.372], [-1.048, 7.06, 12.373], [-2.874, 10.171, 12.533], [-3.388, 5.732, 12.536], [-1.568, 2.643, 12.57], [0.77, 3.99, 12.607], [-5.428, 6.636, 13.711], [-3.118, 7.956, 13.712], [0.483, 1.734, 13.774], [-1.327, 4.872, 13.775], [2.803, 3.072, 13.78], [0.989, 6.21, 13.782], [-1.069, 7.088, 14.993], [-5.158, 8.843, 14.994], [-1.572, 2.638, 15.06], [0.733, 3.968, 15.081], [-3.376, 5.758, 15.04], [-2.848, 10.171, 15.039], [0.977, 6.2, 16.315], [-3.115, 7.965, 16.292], [0.488, 1.738, 16.317], [-1.318, 4.875, 16.316], [-5.416, 6.635, 16.293], [2.791, 3.065, 16.315], [-3.368, 5.751, 17.586], [-2.845, 10.176, 17.578], [0.739, 3.964, 17.592], [-1.57, 2.64, 17.596], [-1.068, 7.094, 17.584], [-5.159, 8.848, 17.593], [-1.311, 4.87, 18.86], [-5.408, 6.644, 18.871], [2.796, 3.072, 18.86], [0.977, 6.19, 18.852], [-3.125, 7.971, 18.865], [0.481, 1.738, 18.878], [-1.077, 7.091, 20.151], [-5.172, 8.862, 20.177], [-1.581, 2.646, 20.136], [0.745, 3.948, 20.135], [-3.357, 5.74, 20.137], [-2.843, 10.174, 20.149]]}, "structure_relaxed_in_r2scan": {"lattice_angstrom": [[4.614, 2.664, 0.0], [-7.689, 7.991, 0.0], [-2.562, 3.509, 36.189]], "species": ["Ni", "Ni", "Ni", "Ni", "Ni", "Ni", "Ta", "Ta", "Ta", "Ni", "Ni", "Ni", "Si", "Si", "Ni", "Ni", "Ni", "Ni", "Si", "Si", "Si", "Si", "Si", "Si", "Si", "C", "C", "C", "C", "C", "C", "C", "Si", "Si", "Si", "Si", "Si", "Si", "Si", "C", "C", "C", "C", "C", "C", "C", "Si", "Si", "Si", "Si", "Si", "Si", "Si", "C", "C", "C", "C", "C", "C", "C", "Si", "Si", "Si", "Si", "Si", "Si", "Si", "C", "C", "C", "C", "C", "C", "C", "Si", "Si", "Si", "Si", "Si", "Si", "Si", "C", "C", "C", "C", "C", "C", "C", "Si", "Si", "Si", "Si", "Si", "Si", "Si", "C", "C", "C", "C", "C", "C", "C", "Si", "Si", "Si", "Si", "Si", "Si", "Si", "C", "C", "C", "C", "C", "C", "C", "Si", "Si", "Si", "Si", "Si", "Si", "Si", "C", "C", "C", "C", "C", "C", "C", "Si", "Si", "Si", "Si", "Si", "Si", "Si", "Ni", "Ni", "Ni", "Ni", "Ni", "Ni", "Ni", "Ni", "Ni", "Ta", "Ta", "Ni", "Ta", "Ni", "Ni", "Ni", "Ni", "Ni", "Ni", "Ta", "Ta", "Ta", "Ni", "Ni", "Ni", "Ni", "Ni", "Ni", "Ni", "Ni", "Ni", "Ta", "Ta", "Ta", "Ni", "Ni", "Ni", "Ni", "Ni", "Ni", "Ni", "Ni", "Ni", "Ta", "Ta", "Ta", "Ni", "Ni", "Ni"], "cartesian_positions_angstrom": [[3.479, 2.628, -14.861], [-2.312, 7.591, -14.832], [-0.565, 4.467, -14.808], [1.27, 1.338, -14.833], [-2.767, 3.115, -14.842], [-4.67, 6.252, -14.749], [-0.021, 6.729, -13.628], [-0.782, 2.051, -13.556], [-4.47, 8.435, -13.495], [-6.803, 7.167, -13.477], [1.372, 3.589, -13.37], [-2.525, 5.556, -13.244], [-2.147, 7.734, -12.564], [-0.618, 4.465, -12.496], [3.346, 2.602, -12.307], [-2.512, 3.275, -12.312], [1.161, 1.272, -12.189], [-4.71, 6.215, -12.102], [-3.074, 5.305, -10.52], [-4.636, 8.079, -10.524], [1.552, 2.677, -10.406], [-1.528, 2.654, -10.388], [-3.112, 10.668, -10.386], [-0.013, 5.319, -10.348], [-1.582, 7.992, -10.309], [-4.615, 6.239, -9.837], [-3.093, 3.562, -9.769], [1.523, 0.89, -9.752], [-1.564, 6.2, -9.771], [3.06, 3.575, -9.709], [-3.103, 8.897, -9.742], [0.008, 3.544, -9.733], [-4.619, 6.231, -7.913], [-3.089, 3.56, -7.872], [-6.164, 8.881, -7.868], [-1.56, 6.208, -7.876], [-3.098, 8.888, -7.866], [-0.001, 3.548, -7.853], [3.061, 3.562, -7.84], [-0.018, 7.116, -7.272], [-6.159, 7.102, -7.259], [-3.092, 7.105, -7.257], [-1.548, 4.438, -7.246], [1.524, 4.453, -7.23], [-0.007, 1.775, -7.229], [-4.631, 9.772, -7.234], [-0.004, 1.776, -5.343], [-6.155, 7.103, -5.358], [-4.622, 9.768, -5.345], [-0.009, 7.11, -5.364], [-3.086, 7.103, -5.358], [1.53, 4.446, -5.343], [-1.546, 4.441, -5.351], [1.533, 0.886, -4.717], [-4.619, 6.216, -4.723], [-3.08, 8.879, -4.724], [-3.085, 3.558, -4.72], [-1.544, 6.218, -4.726], [3.069, 3.554, -4.716], [-0.007, 3.554, -4.716], [1.538, 0.888, -2.832], [-4.614, 6.215, -2.832], [-3.076, 8.879, -2.832], [-3.076, 3.552, -2.832], [-1.538, 6.215, -2.832], [3.076, 3.552, -2.832], [0.0, 3.552, -2.832], [-4.614, 7.991, -2.209], [-3.076, 5.327, -2.209], [-1.538, 7.991, -2.209], [-1.538, 2.664, -2.209], [0.0, 5.327, -2.209], [0.0, 0.0, -2.209], [1.538, 2.664, -2.209], [-4.614, 7.991, -0.315], [-3.076, 5.327, -0.315], [-1.538, 7.991, -0.315], [-1.538, 2.664, -0.315], [0.0, 5.327, -0.315], [0.0, 0.0, -0.315], [1.538, 2.664, -0.315], [1.538, 0.888, 0.315], [-4.614, 6.215, 0.315], [-3.076, 8.879, 0.315], [-3.076, 3.552, 0.315], [-1.538, 6.215, 0.315], [3.076, 3.552, 0.315], [0.0, 3.552, 0.315], [1.538, 0.888, 2.203], [-4.614, 6.215, 2.203], [-3.076, 8.879, 2.203], [-3.076, 3.552, 2.203], [-1.538, 6.215, 2.203], [3.076, 3.552, 2.203], [0.0, 3.552, 2.203], [0.0, 1.776, 2.826], [-6.152, 7.103, 2.826], [-4.614, 9.767, 2.826], [0.0, 7.103, 2.826], [-3.076, 7.103, 2.826], [1.538, 4.44, 2.826], [-1.538, 4.44, 2.826], [-0.005, 1.782, 4.723], [-6.148, 7.097, 4.703], [-4.613, 9.779, 4.72], [0.011, 7.096, 4.72], [-3.079, 7.108, 4.703], [1.539, 4.44, 4.755], [-1.534, 4.431, 4.723], [1.532, 0.88, 5.316], [-4.603, 6.207, 5.332], [-3.076, 8.891, 5.331], [-3.062, 3.558, 5.396], [-1.547, 6.214, 5.316], [3.089, 3.558, 5.396], [-0.006, 3.547, 5.391], [-6.148, 8.853, 7.178], [-1.557, 6.229, 7.178], [-3.072, 8.888, 7.21], [-4.603, 6.212, 7.21], [-3.061, 3.564, 7.316], [3.095, 3.555, 7.316], [-0.011, 3.544, 7.312], [-1.544, 8.007, 7.771], [-4.601, 7.975, 7.77], [-0.026, 5.356, 7.82], [1.551, 2.625, 7.821], [-7.652, 7.965, 7.933], [-3.078, 5.37, 7.932], [-1.544, 2.658, 8.018], [-4.758, 8.15, 9.621], [-1.47, 7.783, 9.622], [-0.324, 5.791, 9.623], [1.78, 2.147, 9.623], [-7.395, 7.963, 9.874], [-2.948, 5.592, 9.874], [-1.616, 2.616, 10.013], [0.872, 4.051, 10.244], [-5.537, 6.66, 11.089], [-3.151, 7.85, 11.089], [-1.323, 4.628, 11.215], [0.271, 1.862, 11.212], [1.143, 6.254, 11.21], [2.914, 3.183, 11.212], [-5.182, 8.87, 12.39], [-1.06, 7.058, 12.389], [-2.866, 10.157, 12.529], [-3.398, 5.749, 12.529], [-1.59, 2.629, 12.593], [0.769, 3.988, 12.604], [-5.436, 6.628, 13.726], [-3.133, 7.952, 13.727], [0.477, 1.73, 13.765], [-1.331, 4.872, 13.762], [2.802, 3.06, 13.776], [0.972, 6.213, 13.775], [-1.081, 7.086, 14.985], [-5.173, 8.841, 14.986], [-1.582, 2.638, 15.047], [0.727, 3.96, 15.088], [-3.382, 5.75, 15.034], [-2.855, 10.163, 15.036], [0.966, 6.192, 16.306], [-3.129, 7.959, 16.294], [0.475, 1.734, 16.313], [-1.321, 4.873, 16.31], [-5.417, 6.632, 16.294], [2.793, 3.065, 16.313], [-3.368, 5.738, 17.578], [-2.842, 10.172, 17.574], [0.734, 3.956, 17.591], [-1.583, 2.641, 17.588], [-1.077, 7.091, 17.574], [-5.167, 8.857, 17.581], [-1.304, 4.868, 18.845], [-5.404, 6.643, 18.84], [2.797, 3.074, 18.85], [0.967, 6.181, 18.84], [-3.139, 7.963, 18.852], [0.468, 1.734, 18.867], [-1.09, 7.097, 20.147], [-5.18, 8.875, 20.156], [-1.59, 2.655, 20.133], [0.747, 3.937, 20.116], [-3.35, 5.72, 20.108], [-2.857, 10.165, 20.116]]}}], "notes_on_the_results": {"notes": ["in 1 of its 3 cells the two crystals have mixed, so the interface isn't abrupt: the barrier there is that of the mixed layer found, and not of the contact's own crystal and face, and the interface energy includes the heat of that reaction, as far as this thin cell and short search let it go", "the search could add or remove atoms at the chemical potentials given, as if from a reservoir, and the interface energy includes what that gained; had the two crystals been their only source, with pure elements left over, the same cells would give 2.11 J/m², or less if those elements reacted in turn"]}, "run_times": ["structure search with the learned potential PET-MAD, 3 runs (139 to 186 atoms): 646 to 1,087 s each on 16 vCPUs (AMD EPYC, Intel Xeon).", "r²SCAN relaxation in our DFT code, 3 runs (139 to 186 atoms): 217 to 539 s each on 16 vCPUs (AMD EPYC, Intel Xeon).", "r²SCAN single point in our DFT code (139 atoms): 794 s on 16 vCPUs (AMD EPYC).", "r²SCAN single point in our DFT code, 2 runs (170 to 186 atoms): 206 to 694 s each on 16 vCPUs (AMD EPYC, Intel Xeon)."]}